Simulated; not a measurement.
{"formula": "Ba4Cr2US9", "space_group": "P321", "property": "band gap", "method": {"name": "HSE06, without phonons or spin–orbit coupling", "program": "dft", "known_error": "We have no test on such magnets, and in our tests on four magnetic dioxides of actinides HSE06 missed the measured gap by 0.3 eV on average."}, "notes": ["Whether the gap is direct is judged in the zone of the magnetic cell, which is twice as large as the crystal's primitive cell and folds its bands.", "HSE06 can open a false gap in a magnetic chalcogenide, pnictide or intermetallic compound of V, Cr, Fe, Co or Ni that is really a metal, or make a real gap far too wide: in one of our tests three times the measured one.", "Spin–orbit coupling, which is left out, splits a partly filled f shell, and may change this gap markedly.", "The remaining notes are on the crystal's structure and ground state.", "A partly filled 5f shell has several states in r²SCAN, and a calculation can end in one that is up to 0.1 eV per atom above the lowest, with another gap and another ranking of the magnetic orders.", "The ground state's moments on uranium are the spins alone, without the orbital moments that spin–orbit coupling brings. The real moments on uranium, and their order, may be quite different, or they may vanish.", "r²SCAN puts the filled 5f levels of uranium too high and the empty ones too low, so the real gap may be much wider than r²SCAN's.", "r²SCAN+rVV10 can choose the wrong magnetic order, or give one to a crystal that really has none."], "caution": "The crystal's structure or ground state is in some doubt; see the notes after the results.", "values": {"band_gap_eV": 2.16, "gap_type": "direct", "least_direct_gap_eV": 2.16, "band_gap_with_spin_orbit_eV": null}, "structure": {"cell": {"a": 11.933, "c": 9.596}, "sites": [["Ba", "3e", 0.3737, 0, 0], ["Ba", "3f", 0.3196, 0, 0.5], ["Ba", "6g", 0.0431, 0.7042, 0.2508], ["Cr", "2c", 0, 0, 0.3468], ["Cr", "2d", "1/3", "2/3", 0.1034], ["Cr", "2d", "1/3", "2/3", 0.4146], ["U", "1a", 0, 0, 0], ["U", "2d", "1/3", "2/3", 0.7542], ["S", "3f", 0.8441, 0, 0.5], ["S", "6g", 0.0166, 0.1738, 0.8062], ["S", "6g", 0.1638, 0.5177, 0.2599], ["S", "6g", 0.1773, 0.6804, 0.5637], ["S", "6g", 0.1791, 0.6877, 0.9514]], "relaxed_in": "r²SCAN+rVV10", "starting_structure": "a calculated one from the Materials Project"}, "ground_state": {"method": "r²SCAN+rVV10", "program": "dft", "energy_above_hull_meV_per_atom": 0, "band_gap_eV": 0.72, "band_gap_with_spin_orbit_eV": 0.63, "magnetic_order": "antiferromagnetic"}, "notes_on_the_results": {"notes": ["The moments change markedly in HSE06: one on U is 1.85 μB and has turned over, against 1.88 μB in r²SCAN+rVV10.", "HSE06 with spin–orbit coupling isn't set up here for magnets. The change that the coupling makes in r²SCAN+rVV10 would leave a gap of 2.07 eV, but what it does to this partly filled shell there needn't hold in HSE06.", "The remaining notes are on the crystal's structure and ground state.", "In its magnetic order, a distortion shifts atoms by up to 0.03 Å, which is averaged out in the structure that is given.", "The ground state's band edges weren't searched for again with spin–orbit coupling, so its gap with that may be too wide."]}, "run_times": {"this_property": ["HSE06 single point with band energies, 2 runs (96 atoms, 3 k-points, bands at 1 k-point, spin-polarised): 1.7 to 5.0 h each on 32 vCPUs (Intel Xeon).", "PBEsol+U single point, with its SCF unconverged, 2 runs (96 atoms, 3 k-points, spin-polarised): 23 to 30 min each on 16 vCPUs (AMD EPYC).", "PBEsol+U single point (96 atoms, 3 k-points, spin-polarised): 16 min on 32 vCPUs (Intel Xeon).", "PBEsol+U single point (96 atoms, 3 k-points, spin-polarised): 3.0 min on 16 vCPUs (AMD EPYC).", "PBEsol+U search for the lowest filling of the orbitals (96 atoms, 3 k-points, spin-polarised, light settings): 51 min on 16 vCPUs (AMD EPYC).", "Together these used 251 vCPU-hours."]}}